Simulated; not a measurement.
{"formula": "BaZrO3", "space_group": "I4/mcm", "property": "point defect", "of": {"defect": "Ni on Zr's site"}, "method": {"name": "HSE06 supercell at one k-point, with the atoms held where r²SCAN left them after a search in PBEsol, and corrected for its size", "program": "VASP 6.6.1, with our DFT code for the band gap and the permittivities, and pydefect 0.10.1 for the correction", "known_error": "Twelve levels of V to Ni in five semiconductors, none an oxide or halide, lay 0.2 eV too near the valence band on average and up to 0.75."}, "notes": ["Where Ni has a partly filled d or f shell, its levels are less sure, since its structures and spins are r²SCAN's, and a hybrid too can misplace such a shell.", "Only the nearest neighbours are listed, so longer bonds may be left out.", "The remaining notes are on the crystal's structure and ground state.", "The gap in r²SCAN is typically 20 to 30% too narrow, by our tests."], "caution": "Some of these results are doubtful; see the notes after them.", "values": {"host_band_gap_eV": 4.7, "stable_charges": [2, 0, -2], "further_charges_may_be_stable": true, "transition_levels": [{"charges": "+2/0", "above_valence_band_eV": 0.97, "below_conduction_band_eV": 3.73}, {"charges": "0/-2", "above_valence_band_eV": 1.01, "below_conduction_band_eV": 3.69}]}, "structure": {"cell": {"a": 5.946, "c": 8.412}, "sites": [["Ba", "4b", 0, 0.5, 0.25], ["Zr", "4c", 0, 0, 0], ["O", "4a", 0, 0, 0.25], ["O", "8h", 0.2429, 0.7429, 0]], "relaxed_in": "r²SCAN", "starting_structure": "a calculated one from the Materials Project"}, "ground_state": {"method": "r²SCAN", "program": "our DFT code", "energy_above_hull_meV_per_atom": 0, "magnetic_order": "none"}, "notes_on_the_results": {"notes": ["Charges from +4 to −4 were calculated, in a supercell of 60 atoms whose images lie 10.3 Å apart. There, at one mean-value k-point, away from Γ, VASP relaxed 40 defect structures with PBEsol, and then, with r²SCAN, the best at each charge that the defect held. A relaxation stops, often at its first step in the second functional, once it is predicted to gain under 4 meV more in the first or 8 meV in the second, and that gain is counted. One that runs out of steps may have up to 50 meV left. The size correction (after Kumagai and Oba) uses a static permittivity of 53.", "VASP then ran HSE06 on five of the defect's structures and on the perfect cell, with the atoms held. Those are the states that were stable in r²SCAN or might become so, and the hybrid hasn't tested any other charge. The valence-band top is the perfect cell's highest level, moved by r²SCAN's step from its k-point to the true top, and the gap of 4.7 eV is HSE06's by our DFT code.", "As the Fermi level rises through the gap, the defect's charge goes from +2 to 0, then −2. (+2/0) lies 0.97 eV above the valence-band top and 3.73 eV below the conduction-band bottom. It takes more than one electron at once (negative U), and there the charge +1 lies 1.11 eV higher. (0/−2) lies 1.01 eV above the valence-band top and 3.69 eV below the conduction-band bottom. It takes more than one electron at once, but there the charge −1 lies 0.01 eV higher, so near that a negative U isn't shown.", "Counting from the valence-band top, the study from r²SCAN's energies, in the same gap, has (+2/0) at 0.84 eV; (0/−2) at 1.68 eV.", "At a charge of −2, with two unpaired electrons and 86% of the atoms' spin on one Ni, it has 6 O at 2.13 Å, where Zr had 6 O at 2.10 Å. At a charge of 0, it has 6 O at 1.98 Å, where Zr had 6 O at 2.10 Å. At a charge of +2, it has 6 O at 1.86 to 1.98 Å, where Zr had 6 O at 2.10 Å, and lies 0.3 Å off the site, and 2 O atoms have moved 0.8 Å off their sites.", "At a charge of +2, HSE06 leaves a force of 1.0 eV/Å, net of any in the perfect cell, on an atom, so that state might gain up to some tenths of an eV by relaxing.", "HSE06 often makes so wide a gap too narrow, by a few tenths of an eV or, in the widest, by over 2 eV, so levels may lie further from one edge or both than is given, and one just inside the true gap may be missed."]}, "run_times": {"this_property": ["Our DFT code, r²SCAN single point, 2 runs (10 atoms): 7 s (75 k-points) and 11 s (245 k-points) on 4 vCPUs (AMD EPYC).", "Our DFT code, HSE06 single point (10 atoms, 75 k-points): 12 s on 16 vCPUs (AMD EPYC).", "Our DFT code, r²SCAN single point with band energies (10 atoms, 5×5×5 k-mesh, bands at 4 k-points): 5 s on 4 vCPUs (AMD EPYC).", "Our DFT code, r²SCAN DFPT Γ-point phonons, permittivity and Born charges with their ground state (10 atoms, 75 k-points, further k-points of its own for the field's response): 11 s on 16 vCPUs (AMD EPYC).", "pydefect, finite-size charge corrections, 48 runs: 1 to 3 s each on 4 vCPUs, summing to 1.9 min.", "Its runs, timed or not, include those on the perfect crystal, and the semilocal search for the defect's structures."]}}